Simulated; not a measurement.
{"formula": "TiVPd14", "space_group": "P4/mmm", "property": "orbital make-up of the electronic states", "method": {"name": "r²SCAN, with Löwdin's projections of the states", "program": "our DFT code", "known_error": "In our tests on 61 crystals, our DFT code and VASP agreed within 0.05 eV on a centre and 1 point on a share nine times in ten, but another choice of orbitals often changes a share by 10 to 60% of itself, and typically moves a centre by 0.1 eV, or by 0.3 for an early metal's d and 0.7 for a metal's p."}, "notes": ["Our DFT code projects the states on free atoms' orbitals, made orthogonal by Löwdin's method, and our own script averages over energy, so counts and shares are approximate.", "A shell's centre is the mean energy of the middle 80% of its filled states, over all its element's atoms, and its marks are the means around their 10% and 90% points. Its count includes its share of the bonds, so a formally empty shell has one too.", "Energies are from the Fermi level, and states are counted down to −12 eV, or −17 for Ti 3d and V 3d. A shell may have gaps between its marks, so its centre is a mean and needn't be a level. Weight in a distant band can pull a mark far out, and the centre too.", "Densities of states are of both spins, and are converged to about 5%, except beside narrow peaks and in dips. Those at the Fermi level are averaged over about 0.1 eV, so beside a steep edge they take in its tail.", "The rest of the states lies in shells that aren't named, such as most elements' outer s, or in no orbital, as between the atoms. Most metals' empty p shells aren't projected on, so their neighbours' counts and shares take in part of that weight.", "The remaining notes are on the crystal's structure and ground state.", "r²SCAN can give a metal moments that are too large, or that the real one lacks, and can choose the wrong order."], "caution": "The crystal's structure or ground state is in some doubt; see the notes after the results.", "values": {"filled_shells": {"Ti 3d": {"electrons_per_atom": 2.6, "centre_eV": -2.67, "lower_mark_eV": -4.9, "upper_mark_eV": -0.6}, "V 3d": {"electrons_per_atom": 3.6, "centre_eV": -2.06, "lower_mark_eV": -4.7, "upper_mark_eV": -0.2}, "Pd 4d": {"electrons_per_atom": 9.3, "centre_eV": -2.77, "lower_mark_eV": -4.8, "upper_mark_eV": -0.7}}, "states_at_the_fermi_level_per_eV_per_atom": 1.0, "mean_states_per_eV_per_atom_in_ranges_from_the_fermi_level": {"−1.5 to 0 eV": 1.45, "−0.3 to 0 eV": 1.26, "0 to 0.3 eV": 0.78, "0 to 1.5 eV": 0.65}, "shares_at_the_fermi_level_percent": {"Pd 4d": 74, "V 3d": 12, "Ti 3d": 3, "the rest": 11}, "states_at_the_fermi_level_per_eV_per_atom_of_its_element": {"Ti 3d": 0.55, "V 3d": 1.86, "Pd 4d": 0.84}}, "structure": {"cell": {"a": 5.502, "c": 7.811}, "sites": [["Ti", "1a", 0, 0, 0], ["V", "1c", 0.5, 0.5, 0], ["Pd", "1b", 0, 0, 0.5], ["Pd", "1d", 0.5, 0.5, 0.5], ["Pd", "2e", 0, 0.5, 0.5], ["Pd", "2f", 0, 0.5, 0], ["Pd", "8r", 0.2505, 0.2505, 0.2413]], "relaxed_in": "r²SCAN", "starting_structure": "a calculated one from the Alexandria database"}, "ground_state": {"method": "r²SCAN", "program": "our DFT code", "energy_above_hull_meV_per_atom": 23, "magnetic_order": "ferromagnetic", "kind_of_order_is_decided_in_this_method": false}, "notes_on_the_results": {"notes": ["Within 1.5 eV of the Fermi level the density of states, per eV and atom and averaged over about 0.1 eV, is highest (1.77) at the lower end of that range. Within 1.5 eV of the Fermi level it is lowest (0.36) at +0.65 eV.", "The remaining notes are on the crystal's structure and ground state.", "The magnetic order is undecided, since the lowest states are too close to rank with confidence."]}, "run_times": {"this_property": ["Our DFT code, r²SCAN single point with density of states, 3 runs (16 atoms, 1,296-point k-mesh for the density of states, spin-polarised): from 64 s (245 k-points) to 3.5 min (700 k-points) on 16 vCPUs, summing to 6.5 min."]}}